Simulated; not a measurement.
{"formula": "Zr2CoPt", "space_group": "Amm2", "property": "electric field gradients and quadrupole couplings", "method": {"name": "r²SCAN", "program": "dft", "known_error": "These runs use the DFT code's usual PAW data, as the ground state did."}, "notes": ["The gradients are for atoms at rest. Vzz is the tensor's principal value of largest size. A coupling is the size of eQVzz/h, for the isotope's tabulated quadrupole moment Q (Stone, IAEA, INDC(NDS)-0833, 2021). A site's number counts its element's sites in the structure's order.", "Spin–orbit coupling is left out, which can move the gradients at and beside Pt. In our tests it moved some heavy elements' by next to nothing, and Bi's in Bi₂Se₃ by over half.", "We haven't compared a gradient at Pt with measurement, so the known error doesn't cover it.", "The gradients are those of the magnetic state, whose order, uneven filling of the orbitals or slight distortion can give a site a gradient or an asymmetry that the structure's symmetry forbids. Where it makes a site's atoms differ, the largest is given. An NQR line leaves out the hyperfine field of that order, which would split it.", "The remaining notes are on the crystal's structure and ground state.", "r²SCAN puts the magnetic metals Cr, Fe and Co too low in energy beside many of their compounds, so one that has been made can seem unstable, most of all where that element is among its competing phases.", "r²SCAN can give a metal moments that are too large, or that the real one lacks, and can choose the wrong order."], "caution": "Some of these results are doubtful; see the notes after them.", "values": {"sites": {"Zr1": {"Vzz_1e21_V_per_m2": -1.66, "asymmetry": 0.3, "isotope": "91Zr", "quadrupole_coupling_size_MHz": 7.05, "highest_NQR_line_MHz": 2.08}, "Zr2": {"Vzz_1e21_V_per_m2": -2.01, "asymmetry": 0.33, "isotope": "91Zr", "quadrupole_coupling_size_MHz": 8.57, "highest_NQR_line_MHz": 2.52}, "Co": {"Vzz_1e21_V_per_m2": 5.22, "asymmetry": 0.55, "isotope": "59Co", "quadrupole_coupling_size_MHz": 53.0, "highest_NQR_line_MHz": 11.0}, "Pt": {"Vzz_1e21_V_per_m2": 28.6, "asymmetry": 0.22, "Vzz_axis": "along b"}}}, "structure": {"cell": {"a": 4.236, "b": 3.349, "c": 10.084}, "sites": [["Zr", "2a", 0, 0, 0], ["Zr", "2b", 0.5, 0, 0.2855], ["Co", "2a", 0, 0, 0.7383], ["Pt", "2b", 0.5, 0, 0.5615]], "relaxed_in": "r²SCAN", "starting_structure": "a calculated one from the Alexandria database"}, "ground_state": {"method": "r²SCAN", "program": "dft", "energy_above_hull_meV_per_atom": 72, "magnetic_order": "antiferromagnetic"}, "notes_on_the_results": {"notes": ["By Löwdin's projections in the DFT code, Pt's d orbitals hold 8.90 electrons, and dxy + dx²−y² − (dxz + dyz)/2 − dz² is −0.06, with z along the axis of Vzz. These counts move charge from anions to cations, so they compare only between sites with like neighbours, and to about 0.03 electron. A positive imbalance makes Vzz more positive, but uneven p orbitals, which aren't counted, often outweigh it.", "The gradient at Pt is what is left of large parts that cancel.", "At Zr1, Zr2 and Co, a coarser mesh of k-points may change the gradient by up to a quarter, or by 0.04 × 10²¹ V/m² where it is small."]}, "run_times": {"this_property": ["r²SCAN single point with electric field gradients (16 atoms, 640 k-points, spin-polarised): 5.5 min on 16 vCPUs (Intel Xeon).", "r²SCAN single point with electric field gradients on a coarser k-mesh as a check (16 atoms, 375 k-points, spin-polarised): 3.5 min on 16 vCPUs (Intel Xeon).", "r²SCAN single point, 2 runs (16 atoms, 768 k-points, spin-polarised): 6.3 to 6.9 min each on 16 vCPUs.", "Together these used 5.9 vCPU-hours."]}}